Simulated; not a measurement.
{"formula": "Fe13Ge3", "space_group": "Pm-3m", "property": "surface energy and work function", "of": {"face": "(1 1 1)", "terminations": ["Fe (out of 4 Fe), with 3 Fe (out of 4 Fe) at 0.85 Å and FeGe3 at 1.67 Å beneath it as cut", "Fe (out of 4 Fe), with 3 Fe (out of 4 Fe) at 0.79 Å and 4 Fe at 1.62 Å beneath it as cut"]}, "method": {"name": "r²SCAN on a slab", "program": "dft", "known_error": "In our r²SCAN tests on four faces of Fe and Ni, work functions were 0.25 to 1.0 eV too low, and Fe's mean surface energy matched measurement; other magnets' are untested."}, "notes": ["The slab was started in the crystal's magnetic order, and no other was tried at the face.", "The surface stress is rough: in our test on one face of a metal, it went from 0.8 to 1.9 N/m with the mesh and the thickness.", "The moments are sizes, for each element's outermost atoms, however deep those lie. Each is within a sphere whose radius is about 0.4 of its atom's shortest bond, so a change in that bond at the face changes the value by that alone.", "The cut isn't flat, but goes round some atoms.", "The cut breaks 51.9 Fe–Fe (2.46 to 2.94 Å) and 31.2 Fe–Ge (2.52 to 2.89 Å) bonds per nm², for the two new faces together.", "The slab's two sides differ, so its energy and stress are their means, and any pair of numbers is in the order of the terminations.", "The slab is bare and stoichiometric. A learned potential (PET-OMat) chose its cut and starting positions, from which r²SCAN relaxed it, with its middle held. A reconstruction may have been missed, and no other thickness was tried.", "The remaining notes are on the crystal's structure and ground state.", "r²SCAN puts the magnetic metals Cr, Fe and Co too low in energy beside many of their compounds, so one that has been made can seem unstable, most of all where that element is among its competing phases.", "r²SCAN can give a metal moments that are too large, or that the real one lacks, and can choose the wrong order."], "caution": "Some of these results are doubtful; see the notes after them.", "values": {"mean_surface_energy_J_per_m2": 2.14, "work_function_eV": [3.92, 4.07], "mean_tensile_surface_stress_averaged_over_directions_N_per_m": 1.1, "outer_atoms_move_out_from_slab_middle_A": [{"Fe": -0.28}, {"Fe": -0.23}], "moment_within_spheres_of_topmost_atoms_μB": [{"Fe": 2.93}, {"Fe": 3.11}], "their_moment_within_spheres_in_the_crystal_μB": [{"Fe": 2.79}, {"Fe": 2.64}]}, "structure": {"cell": {"a": 5.775}, "sites": [["Fe", "1a", 0, 0, 0], ["Fe", "1b", 0.5, 0.5, 0.5], ["Fe", "3c", 0, 0.5, 0.5], ["Fe", "8g", 0.2543, 0.2543, 0.2543], ["Ge", "3d", 0.5, 0, 0]], "relaxed_in": "r²SCAN", "starting_structure": "a calculated one from the Materials Project", "slab": {"atoms": 64, "thickness_A": 13.3, "surface_cell": {"a": 8.17, "b": 8.17, "gamma": 60.0}}}, "ground_state": {"method": "r²SCAN", "program": "dft", "energy_above_hull_meV_per_atom": 31, "magnetic_order": "ferromagnetic"}, "notes_on_the_results": {"notes": ["The crystal itself has a stress across the face that comes to 0.4 N/m, so the surface stress may be off by about as much.", "Another cut of this face gives 2.14 J/m², as the mean of its two sides."]}, "run_times": {"this_property": ["The learned potential PET-OMat, first guess at the structure, which DFT may not use (16 atoms): 10 s on 4 vCPUs (AMD EPYC).", "The learned potential PET-OMat, screening and relaxations of candidate slabs, 3 runs (at most 96 atoms): from 31 s (1 face) to 68 s (7 faces) on 16 vCPUs (AMD EPYC), summing to 2.3 min.", "r²SCAN relaxation in a fixed cell, 4 runs (spin-polarised, cell with vacuum): from 4.7 min (32 atoms, 49 k-points, 4 steps) to 44 min (64 atoms, 25 k-points, 4 steps) on 16 vCPUs, summing to 1.7 h.", "r²SCAN single point, 7 runs (spin-polarised): from 89 s (16 atoms, 1,200 k-points) to 72 min (64 atoms, 49 k-points, cell with vacuum) on 16 vCPUs (AMD EPYC), summing to 2.1 h.", "Together these used 61 vCPU-hours.", "These runs were for 4 cuts of its faces together."]}}